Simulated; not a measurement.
{"formula": "Fe2TiO5", "space_group": "C2/c", "property": "infrared spectrum", "method": {"name": "r²SCAN+U (U = 2.5 eV on Fe and 1.4 eV on Ti), from the harmonic vibrations at Γ and the Born charges, with those charges from Berry phases, and with the electronic permittivity in HSE06", "program": "dft", "known_error": "In our tests of r²SCAN on 200 measured infrared and Raman lines of 41 crystals, half of the frequencies were within 1.6% and nine in ten within 7%, soft ones worst, but no intensity was compared with a measurement; none of those tests was on a magnet."}, "notes": ["In our tests HSE06's electronic permittivity was 5% below the measured one in MnO, and 7 to 25% below PBEsol+U's in four oxides.", "By symmetry, the optical modes are 10Ag + 11Bg, seen in Raman spectra alone; and 12Au + 12Bu, seen in infrared spectra alone.", "Only a few kinds of bond are examined in naming a mode's motion, so it may also stretch others.", "The lines are at their harmonic, transverse frequencies. Stability away from Γ wasn't calculated. Intensities are areas, averaged over directions and for a mole of the formula as it's written. A relative one has the largest as 100, and is null where symmetry forbids the line. Brackets give the direction of the field that is absorbed. Only the main shares of the kinetic energy are given.", "The remaining notes are on the crystal's structure and ground state.", "A real form can lie above another if it is made at high pressure or temperature. DFT can also misrank two forms, as r²SCAN puts rutile above anatase, and hcp Co above bcc.", "In our tests on oxides, the gap in r²SCAN with a U missed measured ones by 0.5 eV on average, and was about as often too wide as too narrow.", "r²SCAN+U can choose the wrong magnetic order, or give one to a crystal that really has none."], "caution": "Some of these results are doubtful; see the notes after them.", "structure": {"cell": {"a": 10.143, "b": 5.028, "c": 7.053, "beta": 111.07}, "sites": [["Fe", "8f", 0.1353, 0.4954, 0.2282], ["Ti", "4a", 0, 0, 0], ["O", "4e", 0, 0.8135, 0.25], ["O", "8f", 0.0823, 0.3333, 0.4505], ["O", "8f", 0.1849, 0.1523, 0.1503]], "relaxed_in": "r²SCAN+U (U = 2.5 eV on Fe and 1.4 eV on Ti)", "starting_structure": "a calculated one from the Materials Project"}, "values": {"infrared_active_lines": 24, "strongest_line_cm-1": 413, "its_intensity_km_per_mol": 1426, "total_intensity_km_per_mol": 11964, "highest_polar_longitudinal_frequency_cm-1": 793, "lines": [{"frequency_cm-1": 95, "symmetry": "Bu (⊥ b)", "relative_intensity": 40, "raman_active": false, "kinetic_energy": "Ti 78%, Fe 16%"}, {"frequency_cm-1": 144, "symmetry": "Au (∥ b)", "relative_intensity": 32, "raman_active": false, "kinetic_energy": "Ti 53%, O 26%, Fe 21%"}, {"frequency_cm-1": 153, "symmetry": "Ag", "relative_intensity": null, "raman_active": true, "kinetic_energy": "Fe 87%"}, {"frequency_cm-1": 157, "symmetry": "Bg", "relative_intensity": null, "raman_active": true, "kinetic_energy": "Fe 89%"}, {"frequency_cm-1": 174, "symmetry": "Bu (⊥ b)", "relative_intensity": 20, "raman_active": false, "kinetic_energy": "Fe 56%, Ti 33%"}, {"frequency_cm-1": 187, "symmetry": "Au (∥ b)", "relative_intensity": 0, "raman_active": false, "kinetic_energy": "Fe 84%"}, {"frequency_cm-1": 196, "symmetry": "Ag", "relative_intensity": null, "raman_active": true, "kinetic_energy": "Fe 91%"}, {"frequency_cm-1": 200, "symmetry": "Bg", "relative_intensity": null, "raman_active": true, "kinetic_energy": "O 80%, Fe 20%"}, {"frequency_cm-1": 211, "symmetry": "Au (∥ b)", "relative_intensity": 51, "raman_active": false, "kinetic_energy": "O 70%, Fe 26%"}, {"frequency_cm-1": 211, "symmetry": "Bu (⊥ b)", "relative_intensity": 32, "raman_active": false, "kinetic_energy": "O 56%, Fe 28%, Ti 17%"}, {"frequency_cm-1": 241, "symmetry": "Bu (⊥ b)", "relative_intensity": 87, "raman_active": false, "kinetic_energy": "O 69%, Fe 29%"}, {"frequency_cm-1": 246, "symmetry": "Au (∥ b)", "relative_intensity": 75, "raman_active": false, "kinetic_energy": "O 76%"}, {"frequency_cm-1": 272, "symmetry": "Bg", "relative_intensity": null, "raman_active": true, "kinetic_energy": "Fe 76%, O 24%"}, {"frequency_cm-1": 278, "symmetry": "Ag", "relative_intensity": null, "raman_active": true, "kinetic_energy": "O 55%, Fe 45%"}, {"frequency_cm-1": 287, "symmetry": "Bu (⊥ b)", "relative_intensity": 0, "raman_active": false, "kinetic_energy": "O 50%, Ti 44%"}, {"frequency_cm-1": 298, "symmetry": "Bg", "relative_intensity": null, "raman_active": true, "kinetic_energy": "Fe 70%, O 30%"}, {"frequency_cm-1": 313, "symmetry": "Bu (⊥ b)", "relative_intensity": 52, "raman_active": false, "kinetic_energy": "O 77%"}, {"frequency_cm-1": 313, "symmetry": "Ag", "relative_intensity": null, "raman_active": true, "kinetic_energy": "O 70%, Fe 30%"}, {"frequency_cm-1": 333, "symmetry": "Au (∥ b)", "relative_intensity": 14, "raman_active": false, "kinetic_energy": "Ti 68%, O 23%"}, {"frequency_cm-1": 340, "symmetry": "Au (∥ b)", "relative_intensity": 49, "raman_active": false, "kinetic_energy": "O 70%, Fe 19%"}, {"frequency_cm-1": 356, "symmetry": "Bg", "relative_intensity": null, "raman_active": true, "kinetic_energy": "O 84%, Fe 16%"}, {"frequency_cm-1": 365, "symmetry": "Ag", "relative_intensity": null, "raman_active": true, "kinetic_energy": "O 84%, Fe 16%", "motion": "stretches Fe–O"}, {"frequency_cm-1": 372, "symmetry": "Bu (⊥ b)", "relative_intensity": 87, "raman_active": false, "kinetic_energy": "Ti 47%, O 28%, Fe 25%", "motion": "stretches Ti–O"}, {"frequency_cm-1": 382, "symmetry": "Au (∥ b)", "relative_intensity": 48, "raman_active": false, "kinetic_energy": "Ti 49%, O 42%"}, {"frequency_cm-1": 383, "symmetry": "Bu (⊥ b)", "relative_intensity": 49, "raman_active": false, "kinetic_energy": "O 79%", "motion": "stretches Fe–O"}, {"frequency_cm-1": 399, "symmetry": "Bg", "relative_intensity": null, "raman_active": true, "kinetic_energy": "O 87%"}, {"frequency_cm-1": 413, "symmetry": "Bu (⊥ b)", "relative_intensity": 100, "raman_active": false, "kinetic_energy": "O 67%, Ti 20%", "motion": "stretches Ti–O and Fe–O"}, {"frequency_cm-1": 415, "symmetry": "Au (∥ b)", "relative_intensity": 4, "raman_active": false, "kinetic_energy": "Fe 45%, Ti 30%, O 25%"}, {"frequency_cm-1": 418, "symmetry": "Ag", "relative_intensity": null, "raman_active": true, "kinetic_energy": "O 83%, Fe 17%"}, {"frequency_cm-1": 437, "symmetry": "Au (∥ b)", "relative_intensity": 2, "raman_active": false, "kinetic_energy": "O 59%, Ti 22%, Fe 19%", "motion": "stretches Fe–O and Ti–O"}, {"frequency_cm-1": 440, "symmetry": "Bg", "relative_intensity": null, "raman_active": true, "kinetic_energy": "O 98%", "motion": "stretches Fe–O"}, {"frequency_cm-1": 455, "symmetry": "Ag", "relative_intensity": null, "raman_active": true, "kinetic_energy": "O 95%", "motion": "stretches Fe–O and Ti–O"}, {"frequency_cm-1": 474, "symmetry": "Bu (⊥ b)", "relative_intensity": 18, "raman_active": false, "kinetic_energy": "O 96%"}, {"frequency_cm-1": 478, "symmetry": "Au (∥ b)", "relative_intensity": 0, "raman_active": false, "kinetic_energy": "O 85%", "motion": "stretches Ti–O"}, {"frequency_cm-1": 502, "symmetry": "Bg", "relative_intensity": null, "raman_active": true, "kinetic_energy": "O 99%", "motion": "stretches Ti–O"}, {"frequency_cm-1": 534, "symmetry": "Bg", "relative_intensity": null, "raman_active": true, "kinetic_energy": "O 93%", "motion": "stretches Fe–O"}, {"frequency_cm-1": 534, "symmetry": "Ag", "relative_intensity": null, "raman_active": true, "kinetic_energy": "O 97%", "motion": "stretches Fe–O"}, {"frequency_cm-1": 545, "symmetry": "Bu (⊥ b)", "relative_intensity": 19, "raman_active": false, "kinetic_energy": "O 97%", "motion": "stretches Fe–O and Ti–O"}, {"frequency_cm-1": 577, "symmetry": "Au (∥ b)", "relative_intensity": 23, "raman_active": false, "kinetic_energy": "O 91%", "motion": "stretches Fe–O"}, {"frequency_cm-1": 580, "symmetry": "Ag", "relative_intensity": null, "raman_active": true, "kinetic_energy": "O 95%", "motion": "stretches Fe–O"}, {"frequency_cm-1": 615, "symmetry": "Bg", "relative_intensity": null, "raman_active": true, "kinetic_energy": "O 97%", "motion": "stretches Fe–O"}, {"frequency_cm-1": 653, "symmetry": "Au (∥ b)", "relative_intensity": 0, "raman_active": false, "kinetic_energy": "O 91%", "motion": "stretches Fe–O and Ti–O"}, {"frequency_cm-1": 663, "symmetry": "Bu (⊥ b)", "relative_intensity": 32, "raman_active": false, "kinetic_energy": "O 97%", "motion": "stretches Fe–O"}, {"frequency_cm-1": 684, "symmetry": "Ag", "relative_intensity": null, "raman_active": true, "kinetic_energy": "O 99%", "motion": "stretches Fe–O and Ti–O"}, {"frequency_cm-1": 745, "symmetry": "Bg", "relative_intensity": null, "raman_active": true, "kinetic_energy": "O 97%", "motion": "stretches Ti–O and Fe–O"}]}, "ground_state": {"method": "r²SCAN+U", "program": "dft", "energy_above_hull_meV_per_atom": 32, "magnetic_order": "antiferromagnetic"}, "notes_on_the_results": {"notes": ["The second strongest line, at 241 cm⁻¹, is 87% as strong as the strongest, so a small error could make them change places.", "The Born charges, as means over directions and each element's atoms, are 3.85 for Fe, 6.18 for Ti and −2.78 for O. A line's dipole needn't follow from the mean Born charges, since their principal values run from −4.29 to −1.20 for O.", "The remaining notes are on the crystal's structure and ground state.", "Another structure of this formula, one from the Materials Project in space group Cmc2_1, lies 13 meV per atom below the crystal."]}, "run_times": {"this_property": ["r²SCAN+U finite-difference Γ-point phonons with their ground state (32 atoms, 50 k-points, spin-polarised): 37 min on 16 vCPUs (AMD EPYC).", "r²SCAN+U single point with Berry-phase polarisation, 25 runs (32 atoms, 72 k-points, spin-polarised): 2.0 to 5.1 min each on 16 vCPUs (AMD EPYC), summing to 1.7 h.", "HSE06 single point (32 atoms, 12 k-points, spin-polarised): 50 s on 16 vCPUs (AMD EPYC).", "HSE06 DFPT permittivity and Born charges with their ground state (32 atoms, 12 k-points, spin-polarised): 12 min on 32 vCPUs (AMD EPYC).", "Together these used 44 vCPU-hours."]}}